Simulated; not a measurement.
{"formula": "C6H12MnN8O2", "space_group": "C2/c", "property": "refractive index and optical absorption", "method": {"name": "r²SCAN+rVV10 by independent particles, moved to HSE06's gap, without excitons, local fields, phonons or spin–orbit coupling", "program": "dft", "known_error": "We have no test on magnets, and in our tests on 54 other crystals with direct gaps over 1.2 eV, it missed the refractive index measured below the gap by 3% on average."}, "notes": ["The onsets share the error of HSE06's gap. In our tests on eight chalcogenides of divalent manganese, HSE06 missed the measured gap by 0.3 eV on average, and was about 1 eV too narrow in the one oxide.", "Coordinates of k are in the reciprocal axes of the conventional cell.", "The remaining notes are on the crystal's structure and ground state.", "r²SCAN makes azides too stable beside N₂. So an azide can seem stable though the real one would release energy by giving off N₂.", "Without a U, the gap in r²SCAN+rVV10 of a compound with moments on an open d shell can be several times too narrow.", "r²SCAN+rVV10 can choose the wrong magnetic order, or give one to a crystal that really has none."], "caution": "Some of these results are doubtful; see the notes after them.", "values": {"refractive_index_at_long_wavelengths": 1.77, "electronic_permittivity": 3.13, "refractive_index_at_589_nm": 1.81, "refractive_index_at_589_nm_by_polarisation": {"at 42° from a": 1.56, "at 45° from c": 1.78, "along b": 2.07}, "birefringence_at_long_wavelengths": 0.468, "birefringence_at_589_nm": 0.511, "abbe_number": null, "onset_of_direct_absorption_at_1_per_μm_eV": 2.99, "onset_above_band_gap_eV": 0.42, "onset_of_direct_absorption_at_10_per_μm_eV": 4.57, "direct_absorption_at_589_nm_per_μm": 0, "efficiency_of_an_ideal_solar_cell_0.5_μm_thick_by_direct_absorption_percent": 2.8}, "structure": {"cell": {"a": 20.08, "b": 7.635, "c": 7.156, "beta": 92.66}, "sites": [["Mn", "4c", 0.25, 0.25, 0], ["C", "8f", 0.0315, 0.1973, 0.7932], ["C", "8f", 0.0325, 0.1036, 0.2922], ["C", "8f", 0.0693, 0.2695, 0.3323], ["O", "8f", 0.1757, 0.064, 0.0626], ["N", "8f", 0.0629, 0.0472, 0.835], ["N", "8f", 0.1824, 0.4668, 0.0641], ["N", "8f", 0.1964, 0.4001, 0.6365], ["N", "8f", 0.2093, 0.265, 0.7097], ["H", "8f", 0.0387, 0.364, 0.4045], ["H", "8f", 0.0582, 0.3175, 0.8293], ["H", "8f", 0.0846, 0.3307, 0.2026], ["H", "8f", 0.1147, 0.2439, 0.4165], ["H", "8f", 0.1368, 0.0513, 0.9727], ["H", "8f", 0.1875, 0.0532, 0.6102]], "relaxed_in": "r²SCAN+rVV10", "starting_structure": "a measured one from the Crystallography Open Database"}, "ground_state": {"method": "r²SCAN+rVV10", "program": "dft", "energy_above_hull_meV_per_atom": 247, "magnetic_order": "antiferromagnetic"}, "notes_on_the_results": {"notes": ["Every transition is moved up by 1.54 eV, which makes the least direct gap 2.75 eV, as in HSE06. The band gap in HSE06 is 2.57 eV, and without phonons nothing is absorbed between the two.", "The transition across r²SCAN+rVV10's least direct gap, at the zone-boundary point k = (0.5, 0.5, 0), is forbidden or nearly so: its Kane energy 2|p|²/m is under 0.01 eV. The first transition at that point whose mean Kane energy is 1 eV or more lies 2.83 eV higher.", "Some polarisation reaches 1 per μm at 2.96 eV, but from 3.43 to 4.10 eV none does, and only at 4.60 eV do they all. The first polarisation lies at 14° from a and the last at 12° from a, 26° apart. In between, the strongest absorption falls back to 0.00 per μm, at 3.57 eV.", "Up to 10 eV, the mean ε₂, smoothed, has 6 peaks, of which the lowest in energy and the most prominent are 0.16 at 3.1 eV, 3.5 at 5.9 eV, 5.0 at 6.7 eV and 3.4 at 7.6 eV.", "The mean index rises by 0.0380 from 656 to 486 nm, for an Abbe number of 21.4, which doesn't count, since the crystal absorbs at or near those wavelengths.", "Sunlight (AM1.5G) offers 5.4 mA/cm² above the band gap of 2.57 eV, of which a film 500 nm thick on a mirror, with no reflection at its front, absorbs 1.3 by direct transitions. With only the radiative loss of a perfect absorber with that gap, a film's efficiency would be 2.8%. That is as uncertain as the absorption near the edge.", "The shift exceeds the gap that it corrects, so the strength of the absorption near the edge is uncertain. Where that absorption is strong, the index is uncertain too, even at long wavelengths. In a magnet one shift for all transitions is crude, and those within an ion's own shell, which colour many such crystals, are missing. Local fields would lower the index and the absorption most for light polarised perpendicular to its layers. In our tests on four layered semiconductors, that index less the one within the layers was 0.2 to 0.6 too high, so a large birefringence may be half the real one, and a small one many times too small or of the wrong sign.", "A weaker band lies below the main absorption, and the onset at 1 per μm may be either's.", "The remaining notes are on the crystal's structure and ground state.", "Its volume ends 7% smaller than in the measured structure from which it began. The calculation leaves out thermal and zero-point expansion."]}, "run_times": {"this_property": ["HSE06 single point with band energies (58 atoms, 15 k-points, bands at 6 k-points, spin-polarised): 80 s on 16 vCPUs (AMD EPYC).", "r²SCAN+rVV10 single point with independent-particle optics, 2 runs (58 atoms, 72 k-points, spin-polarised): 1.8 min (1 k-point for the optics, 79 empty bands) and 55 min (146 empty bands) on 16 vCPUs (AMD EPYC).", "Together these used 15 vCPU-hours."]}}